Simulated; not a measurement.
{"formula": "RbPbCuF6", "space_group": "Imma", "property": "magnetic ground state among collinear orders", "method": {"name": "r²SCAN+U (U = 3 eV on Cu)", "program": "dft", "known_error": "It can choose the wrong order, or give one to a crystal that really has none, and on three antiferromagnets of divalent Cu in our tests, r²SCAN with a U made the strongest coupling 1.3 to 1.9 times the measured one. Its competing phases and elements may have used any of our builds. Put on one zero, their energies agreed within 0.13 meV per atom in nine of ten, but about one magnetic run in fifty ended in another state."}, "notes": ["The moments are spins alone, and a site's is that within a sphere whose radius is about 0.4 of its atom's shortest bond.", "A label such as F3 counts that element's sites, in the structure's order.", "The values with spin–orbit coupling rest on a further run, with no atom moved and the spins started along c. All the others leave it out.", "In our tests on five chlorides and bromides, the gap in r²SCAN with a U was up to 1.5 eV too narrow. We have tested no fluoride, whose gap may be several eV too narrow.", "Where Cu is beyond divalent, the gap and the moments can be false: r²SCAN with a U gave both to LaCuO₃, whose films are paramagnetic metals (Wang et al., arXiv:2504.07369, 2025)."], "caution": "Some of these results are doubtful; see the notes after them.", "structure": {"cell": {"a": 7.363, "b": 8.019, "c": 10.103}, "sites": [["Rb", "4e", 0, 0.25, 0.5919], ["Pb", "4a", 0, 0, 0], ["Cu", "4c", 0.25, 0.25, 0.25], ["F", "4e", 0, 0.25, 0.1979], ["F", "4e", 0, 0.25, 0.8708], ["F", "16j", 0.2137, 0.085, 0.3792]], "relaxed_in": "r²SCAN+U (U = 3 eV on Cu)", "starting_structure": "a calculated one from the Alexandria database"}, "values": {"magnetic_order": "antiferromagnetic", "kind_of_order_is_decided_in_this_method": true, "net_moment_μB_per_formula_unit": 0.0, "site_moments_μB": {"Cu": [1.19, -1.19], "F3": [0.13, -0.13]}, "with_spin_orbit": {"sizes_of_spin_moments_μB": {"Cu": 1.19}}, "without_it_on_the_same_k_points": {"sizes_of_spin_moments_μB": {"Cu": 1.19}}, "list_of_orders": [{"order": "parallel spins", "energy_meV_per_magnetic_atom": 0}, {"order": "spins opposed in none of the Cu–Cu pairs at 3.75 Å and all at 6.38 Å", "energy_meV_per_magnetic_atom": 3.4}, {"order": "spins opposed in none of the Cu–Cu pairs at 3.75 Å and half at 6.38 Å", "energy_meV_per_magnetic_atom": 4.5}, {"order": "spins opposed in half of the Cu–Cu pairs at 3.75 Å and half at 6.38 Å", "energy_meV_per_magnetic_atom": 42}, {"order": "spins opposed in all of the Cu–Cu pairs at 3.75 Å and half at 6.38 Å", "energy_meV_per_magnetic_atom": 52}, {"order": "the ground state's order (spins opposed in all of the Cu–Cu pairs at 3.75 Å and all at 6.38 Å)", "energy_meV_per_magnetic_atom": 56}]}, "ground_state": {"method": "r²SCAN+U", "program": "dft", "energy_above_hull_meV_per_atom": 98}, "notes_on_the_results": {"notes": ["By their coarse meshes of k-points, the list's energies can be several meV off.", "Spins are opposed in all of the Cu–Cu pairs at 3.68 Å. The spins form alternating (101) layers, 3.0 Å apart. The pairs that F bridges at over 140° are Cu–F–Cu at 3.68 Å (148°), all opposed.", "This is the lowest state found from ten collinear starts. The list's distances and energies, per Cu, are from rougher runs with fewer k-points, on the structure relaxed from parallel spins. With the two compared states relaxed and with the full k-points, this state lies 13.9 meV per Cu below parallel spins. The list leaves out further states, from +43 up.", "This order ends lower than in the list, after a relaxation that strains the crystal by up to 1.8% and shifts atoms by up to 0.07 Å.", "The electrons with a U may settle in several states, and this is the lowest that a search found in this cell."]}}